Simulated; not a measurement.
{"formula": "Sr3TiGe2O9", "space_group": "P-3m1", "property": "Bader charges", "method": {"name": "r²SCAN, with Bader's analysis of the density", "program": "our DFT code", "known_error": "In our tests on over 100 crystals, our DFT code's and VASP's mean charges of an element differed by 0.01 e in the median, and by about 0.3 e at most, in perchlorates, where our DFT code's match a calculation with all the electrons."}, "notes": ["A Bader charge is not an oxidation state: in a salt it's usually smaller, and in an alloy it also counts how the atoms share the space.", "Our own script averages the atoms' charges, and gives any maximum of the density on a bond between two like atoms of a non-metal or metalloid to those atoms.", "The remaining notes are on the crystal's structure and ground state.", "In a wide-gap oxide of Ti, V, Nb, Ta, Mo or W, the gap in r²SCAN is typically 0 to 15% below the measured edge of absorption, by our tests."], "values": {"mean_charges_e": {"Sr": 1.62, "Ti": 2.33, "Ge": 2.56, "O": -1.37}, "mean_basin_volumes_Å3": {"Sr": 14.8, "Ti": 6.7, "Ge": 5.9, "O": 11.8}}, "structure": {"cell": {"a": 5.425, "c": 6.646}, "sites": [["Sr", "1a", 0, 0, 0], ["Sr", "2d", "1/3", "2/3", 0.3303], ["Ti", "1b", 0, 0, 0.5], ["Ge", "2d", "1/3", "2/3", 0.8346], ["O", "3e", 0.5, 0, 0], ["O", "6i", 0.1695, 0.8305, 0.6703]], "relaxed_in": "r²SCAN", "starting_structure": "a calculated one from the Alexandria database"}, "ground_state": {"method": "r²SCAN", "program": "our DFT code", "energy_above_hull_meV_per_atom": 31, "magnetic_order": "none"}, "run_times": {"this_property": ["Our DFT code, r²SCAN single point with Bader charges (15 atoms, 288 k-points): 15 s on 4 vCPUs (AMD EPYC)."]}}